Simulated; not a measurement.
{"formula": "IrPS", "space_group": "P2_13", "property": "large polarons", "method": {"name": "r²SCAN, by Fröhlich's model and Feynman's solution of it, from the band masses, the Born charges and the vibrations at Γ", "program": "dft", "known_error": "In our tests on six simple semiconductors and halides, the electrons' coupling lay within 20% of the value that follows from measurements in five (listed by Devreese, arXiv:cond-mat/0004497) and was half of it in CuCl (whose measured phonon we took from memory), and holes, edges of d or f bands and compounds of Pb, Bi or Po weren't tested."}, "notes": ["Spin–orbit coupling is left out. Where an edge is made of the levels of Ir, other than s levels, it can change that carrier's mass severalfold, and the other values change with the mass.", "Masses are in electron masses, at the polar phonons' energy from each band edge, and α is the Fröhlich coupling. The model leaves out short-range forces, which can trap a carrier whatever its α.", "Here k is in the reciprocal vectors of the cell that is given.", "The remaining notes are on the crystal's structure and ground state.", "The gap in r²SCAN is typically 20 to 30% too narrow, by our tests."], "values": {"electron_frohlich_coupling": 0.161, "electron_polaron_binding_meV": 7.9, "electron_polaron_mass_m_e": 0.58, "hole_frohlich_coupling": 0.171, "hole_polaron_binding_meV": 8.4, "hole_polaron_mass_m_e": 0.63, "mean_longitudinal_polar_phonon_meV": 49}, "structure": {"cell": {"a": 5.667}, "sites": [["Ir", "4a", 0.2562, 0.2562, 0.2562], ["P", "4a", 0.8616, 0.8616, 0.8616], ["S", "4a", 0.64, 0.64, 0.64]], "relaxed_in": "r²SCAN", "starting_structure": "a calculated one from the Materials Project"}, "ground_state": {"method": "r²SCAN", "program": "dft", "energy_above_hull_meV_per_atom": 14, "magnetic_order": "none"}, "notes_on_the_results": {"notes": ["ε∞ is 13.02 and ε₀ is 15.6, and 1/ε∞ − 1/ε₀, as a mean over directions, is 0.0128. The longitudinal polar modes that screen most lie between 41 and 56 meV.", "Electrons, at Γ: the conductivity mass is 0.56, and α uses ⟨√m⟩² = 0.56. Summed over the polar modes, α is 0.16, and with a mean phonon of 49 meV the length √(ħ/2mω) is 11.7 Å. The polaron is bound by 7.9 meV, and its mass is 0.58.", "Holes, at a point near k = (0.43, 0.43, 0): the conductivity mass is 0.61, and α uses ⟨√m⟩² = 0.64. Summed over the polar modes, α is 0.17, and with a mean phonon of 49 meV the length √(ħ/2mω) is 11.0 Å. The polaron is bound by 8.4 meV, and its mass is 0.63.", "The remaining notes are on the crystal's structure and ground state.", "The crystal lies 14 meV per atom above another structure of this formula, one built by analogy with a form of IrSbS, in space group Pca2_1."]}, "run_times": {"this_property": ["r²SCAN DFPT Γ-point phonons, permittivity and Born charges with their ground state (12 atoms, 5×5×5 k-mesh, further k-points of its own for the field's response): 25 s on 16 vCPUs (AMD EPYC).", "r²SCAN single point with band energies, 3 runs (12 atoms, 54 k-points): from 6 s (bands at 1 k-point) to 19 s (bands at 56 k-points) on 4 vCPUs (AMD EPYC), summing to 34 s.", "r²SCAN single point with band energies (12 atoms, 54 k-points, bands at 197 k-points): 11 s on 16 vCPUs (AMD EPYC).", "Together these used 12 vCPU-minutes."]}}